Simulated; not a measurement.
{"formula": "CaTi3(BO3)4", "space_group": "C2", "property": "infrared spectrum", "method": {"name": "r²SCAN+U (U = 1.4 eV on Ti), from the harmonic vibrations at Γ and the Born charges, with those charges from Berry phases, and with the electronic permittivity in HSE06", "program": "dft", "known_error": "In our tests of r²SCAN on 200 measured infrared and Raman lines of 41 crystals, half of the frequencies were within 1.6% and nine in ten within 7%, soft ones worst, but no intensity was compared with a measurement; none of those tests was on a magnet."}, "notes": ["In our tests HSE06's electronic permittivity was 5% below the measured one in MnO, and 7 to 25% below PBEsol+U's in four oxides.", "By symmetry, the optical modes are 26A + 31B, seen in both Raman and infrared spectra.", "Only a few kinds of bond are examined in naming a mode's motion, so it may also stretch others.", "The lines are at their harmonic, transverse frequencies, and a negative one is imaginary. Stability away from Γ wasn't calculated. Intensities are areas, averaged over directions and for a mole of the formula as it's written. A relative one has the largest as 100. Brackets give the direction of the field that is absorbed. Only the main shares of the kinetic energy are given.", "The remaining notes are on the crystal's structure and ground state.", "r²SCAN+U can choose the wrong magnetic order, or give one to a crystal that really has none.", "A U can give moments to a compound with one d electron that really has none, as it does the metal SrVO₃, and VO₂, whose ions really pair.", "With a U, an order of the d orbitals can distort a crystal far more than it really does."], "caution": "Some of these results are doubtful; see the notes after them.", "structure": {"cell": {"a": 7.598, "b": 9.569, "c": 6.117, "beta": 112.7}, "sites": [["Ca", "2a", 0, 0, 0], ["Ti", "2a", 0, 0.4435, 0], ["Ti", "4c", 0.2248, 0.7671, 0.5489], ["B", "2b", 0, 0.0457, 0.5], ["B", "2b", 0, 0.4917, 0.5], ["B", "4c", 0.2197, 0.72, 0.0553], ["O", "2b", 0, 0.6331, 0.5], ["O", "2b", 0, 0.9013, 0.5], ["O", "4c", 0.0592, 0.4198, 0.3442], ["O", "4c", 0.0865, 0.1126, 0.3708], ["O", "4c", 0.1702, 0.7973, 0.2076], ["O", "4c", 0.193, 0.5763, 0.0296], ["O", "4c", 0.1973, 0.2854, 0.0829]], "relaxed_in": "r²SCAN+U (U = 1.4 eV on Ti)", "starting_structure": "a calculated one from the Alexandria database"}, "values": {"infrared_active_lines": 57, "strongest_line_cm-1": null, "as_calculated_for_the_unstable_structure": {"strongest_line_cm-1": 1163, "its_intensity_km_per_mol": 3524, "total_intensity_km_per_mol": 27842, "highest_polar_longitudinal_frequency_cm-1": 1450, "lines": [{"frequency_cm-1": -195, "symmetry": "B (⊥ b)", "relative_intensity": 35, "raman_active": true, "kinetic_energy": "O 73%, Ti 23%", "motion": "turns BO₃ groups"}, {"frequency_cm-1": 111, "symmetry": "B (⊥ b)", "relative_intensity": 4, "raman_active": true, "kinetic_energy": "O 43%, Ca 28%, Ti 25%"}, {"frequency_cm-1": 121, "symmetry": "B (⊥ b)", "relative_intensity": 2, "raman_active": true, "kinetic_energy": "Ca 55%, O 25%, Ti 16%"}, {"frequency_cm-1": 130, "symmetry": "A (∥ b)", "relative_intensity": 2, "raman_active": true, "kinetic_energy": "Ca 49%, Ti 26%, O 22%"}, {"frequency_cm-1": 151, "symmetry": "A (∥ b)", "relative_intensity": 1, "raman_active": true, "kinetic_energy": "O 54%, Ti 34%"}, {"frequency_cm-1": 159, "symmetry": "B (⊥ b)", "relative_intensity": 0, "raman_active": true, "kinetic_energy": "O 52%, Ti 36%"}, {"frequency_cm-1": 171, "symmetry": "A (∥ b)", "relative_intensity": 0, "raman_active": true, "kinetic_energy": "Ti 46%, O 42%"}, {"frequency_cm-1": 183, "symmetry": "B (⊥ b)", "relative_intensity": 3, "raman_active": true, "kinetic_energy": "O 71%, Ti 17%"}, {"frequency_cm-1": 192, "symmetry": "A (∥ b)", "relative_intensity": 0, "raman_active": true, "kinetic_energy": "O 60%, Ti 29%"}, {"frequency_cm-1": 194, "symmetry": "B (⊥ b)", "relative_intensity": 4, "raman_active": true, "kinetic_energy": "O 69%, Ca 24%"}, {"frequency_cm-1": 200, "symmetry": "B (⊥ b)", "relative_intensity": 13, "raman_active": true, "kinetic_energy": "O 51%, Ti 35%"}, {"frequency_cm-1": 216, "symmetry": "B (⊥ b)", "relative_intensity": 3, "raman_active": true, "kinetic_energy": "O 70%, Ti 17%"}, {"frequency_cm-1": 236, "symmetry": "A (∥ b)", "relative_intensity": 0, "raman_active": true, "kinetic_energy": "O 68%, Ti 17%"}, {"frequency_cm-1": 243, "symmetry": "A (∥ b)", "relative_intensity": 0, "raman_active": true, "kinetic_energy": "O 67%, Ca 19%"}, {"frequency_cm-1": 243, "symmetry": "B (⊥ b)", "relative_intensity": 11, "raman_active": true, "kinetic_energy": "Ti 44%, O 39%"}, {"frequency_cm-1": 249, "symmetry": "B (⊥ b)", "relative_intensity": 4, "raman_active": true, "kinetic_energy": "O 48%, Ti 35%"}, {"frequency_cm-1": 262, "symmetry": "B (⊥ b)", "relative_intensity": 10, "raman_active": true, "kinetic_energy": "O 55%, Ca 32%"}, {"frequency_cm-1": 268, "symmetry": "A (∥ b)", "relative_intensity": 9, "raman_active": true, "kinetic_energy": "O 52%, Ti 38%"}, {"frequency_cm-1": 276, "symmetry": "B (⊥ b)", "relative_intensity": 12, "raman_active": true, "kinetic_energy": "O 74%, Ti 20%"}, {"frequency_cm-1": 301, "symmetry": "A (∥ b)", "relative_intensity": 5, "raman_active": true, "kinetic_energy": "O 74%, Ti 22%", "motion": "turns BO₃ groups"}, {"frequency_cm-1": 301, "symmetry": "B (⊥ b)", "relative_intensity": 7, "raman_active": true, "kinetic_energy": "O 81%, Ti 16%", "motion": "turns BO₃ groups"}, {"frequency_cm-1": 318, "symmetry": "A (∥ b)", "relative_intensity": 0, "raman_active": true, "kinetic_energy": "O 71%, Ti 27%", "motion": "turns BO₃ groups"}, {"frequency_cm-1": 338, "symmetry": "A (∥ b)", "relative_intensity": 7, "raman_active": true, "kinetic_energy": "O 79%", "motion": "shifts BO₃ groups"}, {"frequency_cm-1": 342, "symmetry": "B (⊥ b)", "relative_intensity": 4, "raman_active": true, "kinetic_energy": "O 88%"}, {"frequency_cm-1": 363, "symmetry": "B (⊥ b)", "relative_intensity": 10, "raman_active": true, "kinetic_energy": "O 80%", "motion": "turns BO₃ groups"}, {"frequency_cm-1": 377, "symmetry": "A (∥ b)", "relative_intensity": 33, "raman_active": true, "kinetic_energy": "O 73%, Ti 20%", "motion": "stretches Ti–O"}, {"frequency_cm-1": 379, "symmetry": "B (⊥ b)", "relative_intensity": 11, "raman_active": true, "kinetic_energy": "O 72%, Ti 19%", "motion": "stretches Ti–O"}, {"frequency_cm-1": 391, "symmetry": "A (∥ b)", "relative_intensity": 0, "raman_active": true, "kinetic_energy": "O 80%", "motion": "turns BO₃ groups"}, {"frequency_cm-1": 398, "symmetry": "B (⊥ b)", "relative_intensity": 30, "raman_active": true, "kinetic_energy": "O 65%, Ti 26%", "motion": "stretches Ti–O"}, {"frequency_cm-1": 418, "symmetry": "B (⊥ b)", "relative_intensity": 5, "raman_active": true, "kinetic_energy": "O 64%, Ti 27%", "motion": "stretches Ti–O"}, {"frequency_cm-1": 424, "symmetry": "A (∥ b)", "relative_intensity": 34, "raman_active": true, "kinetic_energy": "O 63%, Ti 33%", "motion": "stretches Ti–O"}, {"frequency_cm-1": 444, "symmetry": "B (⊥ b)", "relative_intensity": 37, "raman_active": true, "kinetic_energy": "O 68%, Ti 28%", "motion": "stretches Ti–O"}, {"frequency_cm-1": 475, "symmetry": "A (∥ b)", "relative_intensity": 0, "raman_active": true, "kinetic_energy": "O 76%, Ti 21%", "motion": "stretches Ti–O"}, {"frequency_cm-1": 563, "symmetry": "B (⊥ b)", "relative_intensity": 0, "raman_active": true, "kinetic_energy": "O 84%", "motion": "bends BO₃ groups"}, {"frequency_cm-1": 576, "symmetry": "A (∥ b)", "relative_intensity": 0, "raman_active": true, "kinetic_energy": "O 83%", "motion": "bends BO₃ groups"}, {"frequency_cm-1": 606, "symmetry": "B (⊥ b)", "relative_intensity": 4, "raman_active": true, "kinetic_energy": "O 86%", "motion": "bends BO₃ groups"}, {"frequency_cm-1": 606, "symmetry": "A (∥ b)", "relative_intensity": 0, "raman_active": true, "kinetic_energy": "O 87%", "motion": "bends BO₃ groups"}, {"frequency_cm-1": 630, "symmetry": "A (∥ b)", "relative_intensity": 2, "raman_active": true, "kinetic_energy": "O 87%", "motion": "bends BO₃ groups"}, {"frequency_cm-1": 637, "symmetry": "B (⊥ b)", "relative_intensity": 0, "raman_active": true, "kinetic_energy": "O 84%", "motion": "bends BO₃ groups"}, {"frequency_cm-1": 667, "symmetry": "B (⊥ b)", "relative_intensity": 31, "raman_active": true, "kinetic_energy": "B 70%, O 29%", "motion": "bends BO₃ groups"}, {"frequency_cm-1": 670, "symmetry": "A (∥ b)", "relative_intensity": 0, "raman_active": true, "kinetic_energy": "O 71%, B 27%", "motion": "bends BO₃ groups"}, {"frequency_cm-1": 684, "symmetry": "B (⊥ b)", "relative_intensity": 8, "raman_active": true, "kinetic_energy": "O 72%, B 27%", "motion": "bends BO₃ groups"}, {"frequency_cm-1": 717, "symmetry": "B (⊥ b)", "relative_intensity": 8, "raman_active": true, "kinetic_energy": "B 73%, O 27%", "motion": "bends BO₃ groups"}, {"frequency_cm-1": 722, "symmetry": "A (∥ b)", "relative_intensity": 0, "raman_active": true, "kinetic_energy": "B 52%, O 47%", "motion": "bends BO₃ groups"}, {"frequency_cm-1": 736, "symmetry": "B (⊥ b)", "relative_intensity": 0, "raman_active": true, "kinetic_energy": "B 59%, O 40%", "motion": "bends BO₃ groups"}, {"frequency_cm-1": 967, "symmetry": "B (⊥ b)", "relative_intensity": 0, "raman_active": true, "kinetic_energy": "O 98%", "motion": "stretches B–O symmetrically"}, {"frequency_cm-1": 969, "symmetry": "A (∥ b)", "relative_intensity": 0, "raman_active": true, "kinetic_energy": "O 99%", "motion": "stretches B–O symmetrically"}, {"frequency_cm-1": 973, "symmetry": "A (∥ b)", "relative_intensity": 0, "raman_active": true, "kinetic_energy": "O 99%", "motion": "stretches B–O symmetrically"}, {"frequency_cm-1": 999, "symmetry": "A (∥ b)", "relative_intensity": 4, "raman_active": true, "kinetic_energy": "O 98%", "motion": "stretches B–O symmetrically"}, {"frequency_cm-1": 1153, "symmetry": "B (⊥ b)", "relative_intensity": 86, "raman_active": true, "kinetic_energy": "B 77%, O 22%", "motion": "stretches B–O antisymmetrically"}, {"frequency_cm-1": 1163, "symmetry": "A (∥ b)", "relative_intensity": 100, "raman_active": true, "kinetic_energy": "B 74%, O 24%", "motion": "stretches B–O antisymmetrically"}, {"frequency_cm-1": 1185, "symmetry": "B (⊥ b)", "relative_intensity": 31, "raman_active": true, "kinetic_energy": "B 74%, O 25%", "motion": "stretches B–O antisymmetrically"}, {"frequency_cm-1": 1221, "symmetry": "A (∥ b)", "relative_intensity": 54, "raman_active": true, "kinetic_energy": "B 75%, O 25%", "motion": "stretches B–O antisymmetrically"}, {"frequency_cm-1": 1261, "symmetry": "B (⊥ b)", "relative_intensity": 12, "raman_active": true, "kinetic_energy": "B 75%, O 24%", "motion": "stretches B–O antisymmetrically"}, {"frequency_cm-1": 1292, "symmetry": "A (∥ b)", "relative_intensity": 29, "raman_active": true, "kinetic_energy": "B 72%, O 28%", "motion": "stretches B–O antisymmetrically"}, {"frequency_cm-1": 1302, "symmetry": "B (⊥ b)", "relative_intensity": 99, "raman_active": true, "kinetic_energy": "B 73%, O 27%", "motion": "stretches B–O antisymmetrically"}, {"frequency_cm-1": 1308, "symmetry": "A (∥ b)", "relative_intensity": 21, "raman_active": true, "kinetic_energy": "B 73%, O 26%", "motion": "stretches B–O antisymmetrically"}]}}, "ground_state": {"method": "r²SCAN+U", "program": "dft", "energy_above_hull_meV_per_atom": 13, "magnetic_order": "antiferromagnetic", "kind_of_order_is_decided_in_this_method": false}, "notes_on_the_results": {"notes": ["The second strongest line, at 1302 cm⁻¹, is 99% as strong as the strongest, so a small error could make them change places. No line or strength counts as a value, since the structure is unstable.", "The Born charges, as means over directions and each element's atoms, are 2.64 for Ca, 4.53 for Ti, 2.64 for B and −2.23 for O. A line's dipole needn't follow from the mean Born charges, since their principal values run from 3.19 to 5.83 for Ti, from 0.53 to 4.05 for B and from −4.38 to −0.89 for O.", "An imaginary frequency means that in r²SCAN+U the crystal would distort along that vibration. Moving the atoms along the vibration at 195i cm⁻¹ would lower the space group to P1.", "The remaining notes are on the crystal's structure and ground state.", "The crystal's relaxation began in space group R32 with 20 atoms in the primitive cell, and didn't keep that symmetry.", "Against the structure on which the magnetic orders were first compared, the lowest one's relaxation shifts atoms by up to 0.10 Å."]}, "run_times": {"this_property": ["r²SCAN+U finite-difference Γ-point phonons with their ground state (40 atoms, 108 k-points, spin-polarised): 2.8 h on 16 vCPUs (Intel Xeon).", "r²SCAN+U single point with Berry-phase polarisation, 67 runs (40 atoms, 144 k-points, spin-polarised): 79 s to 6.6 min each on 16 vCPUs, summing to 4.4 h.", "HSE06 single point (40 atoms, 24 k-points, spin-polarised): 36 min on 16 vCPUs (Intel Xeon).", "HSE06 DFPT permittivity and Born charges with their ground state (40 atoms, 24 k-points, further k-points of its own for the field's response, spin-polarised): 37 min on 32 vCPUs (Intel Xeon).", "Together these used 145 vCPU-hours."]}}